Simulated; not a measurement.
{"formula": "Ca4Ag3In", "space_group": "R-3m", "property": "orbital make-up of the electronic states", "method": {"name": "r²SCAN, with Löwdin's projections of the states", "program": "our DFT code", "known_error": "In our tests on 61 crystals, our DFT code and VASP agreed within 0.05 eV on a centre and 1 point on a share nine times in ten, but another choice of orbitals often changes a share by 10 to 60% of itself, and typically moves a centre by 0.1 eV, or by 0.3 for an early metal's d and 0.7 for a metal's p."}, "notes": ["Our DFT code projects the states on free atoms' orbitals, made orthogonal by Löwdin's method, and our own script averages over energy, so counts and shares are approximate.", "A shell's centre is the mean energy of the middle 80% of its filled states, over all its element's atoms, and its marks are the means around their 10% and 90% points. Its count includes its share of the bonds, so a formally empty shell has one too.", "Energies are from the Fermi level, and states are counted down to −12 eV, or −17 for In 5s and In 5p. A shell may have gaps between its marks, so its centre is a mean and needn't be a level. Weight in a distant band can pull a mark far out, and the centre too.", "Densities of states are of both spins, and are converged to about 5%, except beside narrow peaks and in dips. Those at the Fermi level are averaged over about 0.1 eV, so beside a steep edge they take in its tail.", "The rest of the states lies in shells that aren't named, such as most elements' outer s, or in no orbital, as between the atoms. Most metals' empty p shells aren't projected on, so their neighbours' counts and shares take in part of that weight.", "The empty d shell of Ca is projected on for the shares, and not for the counts.", "The d shell of Ca is wide enough to take in part of the neighbours' states, so its weight at the Fermi level can be too high.", "These states are calculated without spin–orbit coupling, which would split In 5p."], "values": {"filled_shells": {"Ag 4d": {"electrons_per_atom": 9.9, "centre_eV": -4.84, "lower_mark_eV": -5.1, "upper_mark_eV": -4.6}, "In 5s": {"electrons_per_atom": 1.6, "centre_eV": -5.15, "lower_mark_eV": -6.2, "upper_mark_eV": -2.5}, "In 5p": {"electrons_per_atom": 3.6, "centre_eV": -1.1, "lower_mark_eV": -3.4, "upper_mark_eV": -0.2}}, "states_at_the_fermi_level_per_eV_per_atom": 0.44, "mean_states_per_eV_per_atom_in_ranges_from_the_fermi_level": {"−1.5 to 0 eV": 0.46, "−0.3 to 0 eV": 0.58, "0 to 0.3 eV": 0.36, "0 to 1.5 eV": 0.5}, "shares_at_the_fermi_level_percent": {"Ca 3d": 44, "In 5p": 24, "Ag 4d": 2, "In 5s": 1, "the rest": 29}, "states_at_the_fermi_level_per_eV_per_atom_of_its_element": {"Ca 3d": 0.39, "Ag 4d": 0.028, "In 5s": 0.025, "In 5p": 0.83}}, "structure": {"cell": {"a": 5.28, "c": 25.696}, "sites": [["Ca", "6c", 0, 0, 0.1225], ["Ca", "6c", 0, 0, 0.3731], ["Ag", "3a", 0, 0, 0], ["Ag", "6c", 0, 0, 0.2473], ["In", "3b", 0, 0, 0.5]], "relaxed_in": "r²SCAN", "starting_structure": "a calculated one from the Alexandria database"}, "ground_state": {"method": "r²SCAN", "program": "our DFT code", "energy_above_hull_meV_per_atom": 18, "magnetic_order": "none"}, "notes_on_the_results": {"notes": ["Within 1.5 eV of the Fermi level the density of states, per eV and atom and averaged over about 0.1 eV, is highest (0.96) at −0.35 eV. It stays above half of that from −0.62 to −0.03 eV. Within 1.5 eV of the Fermi level it is lowest (0.22) at −1.40 eV."]}, "run_times": {"this_property": ["Our DFT code, r²SCAN single point with density of states, 2 runs (8 atoms, 8×8×8 k-mesh, 15×15×15 k-mesh for the density of states): 28 s each on 16 vCPUs (AMD EPYC).", "Of these, the runs added for the analysis of the shells (methods run: r²SCAN) used 7.5 vCPU-minutes.", "Of these, the runs added for the analysis of the Fermi level (methods run: r²SCAN) used 7.5 vCPU-minutes.", "A calculation may also rest on runs that weren't added for it."]}}